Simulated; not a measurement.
{"formula": "LaMg5Sb4", "space_group": "P-3m1", "property": "electric field gradients and quadrupole couplings", "method": {"name": "r²SCAN+rVV10", "program": "dft", "known_error": "In our tests on 74 crystals, 83 quadrupole couplings of various elements lay typically 10% from the measured ones, and within 25% four times in five, though small ones can be far off."}, "notes": ["The gradients are for atoms at rest. Vzz is the tensor's principal value of largest size. A coupling is the size of eQVzz/h, for the isotope's tabulated quadrupole moment Q (Stone, IAEA, INDC(NDS)-0833, 2021). A site's number counts its element's sites in the structure's order.", "Spin–orbit coupling is left out, which can move the gradients at and beside Sb. In our tests it moved some heavy elements' by next to nothing, and Bi's in Bi₂Se₃ by over half."], "caution": "Some of these results are doubtful; see the notes after them.", "structure": {"cell": {"a": 4.624, "c": 14.812}, "sites": [["La", "1a", 0, 0, 0], ["Mg", "1b", 0, 0, 0.5], ["Mg", "2d", "1/3", "2/3", 0.1936], ["Mg", "2d", "1/3", "2/3", 0.6713], ["Sb", "2d", "1/3", "2/3", 0.3897], ["Sb", "2d", "1/3", "2/3", 0.8687]], "relaxed_in": "r²SCAN+rVV10", "starting_structure": "a guess, made by putting other elements into another crystal's structure, and relaxing or resizing it with learned potentials"}, "values": {"sites": {"La": {"Vzz_1e21_V_per_m2": -0.28, "asymmetry": 0.0, "isotope": "139La", "quadrupole_coupling_size_MHz": 1.37, "highest_NQR_line_MHz": 0.294}, "Mg1": {"Vzz_1e21_V_per_m2": 0.11, "asymmetry": 0.0, "isotope": "25Mg", "quadrupole_coupling_size_MHz": 0.513, "highest_NQR_line_MHz": 0.154}, "Mg2": {"Vzz_1e21_V_per_m2": -0.31, "asymmetry": 0.0, "isotope": "25Mg", "quadrupole_coupling_size_MHz": 1.49, "highest_NQR_line_MHz": 0.447}, "Mg3": {"Vzz_1e21_V_per_m2": 0.43, "asymmetry": 0.0, "isotope": "25Mg", "quadrupole_coupling_size_MHz": 2.07, "highest_NQR_line_MHz": 0.62}, "Sb1": {"Vzz_1e21_V_per_m2": 1.98, "asymmetry": 0.0, "Vzz_axis": "along c (towards a neighbouring Mg)", "isotope": "121Sb", "quadrupole_coupling_size_MHz": 26.0, "highest_NQR_line_MHz": 7.79}, "Sb2": {"Vzz_1e21_V_per_m2": -0.43, "asymmetry": 0.0, "Vzz_axis": "along c (towards a neighbouring Mg)", "isotope": "121Sb", "quadrupole_coupling_size_MHz": 5.62, "highest_NQR_line_MHz": 1.69}}}, "ground_state": {"method": "r²SCAN+rVV10", "program": "dft", "energy_above_hull_meV_per_atom": 2, "magnetic_order": "none"}, "notes_on_the_results": {"notes": ["By Löwdin's projections, Sb1's p orbital along the axis of Vzz holds 1.62 electrons, and the two across it 1.66 each on average; Sb2's p orbital along the axis of Vzz holds 1.52 electrons, and the two across it 1.51 each on average. These counts move charge from anions to cations, so they compare only between sites with like neighbours, and to about 0.03 electron. In our tests an imbalance of under 0.2 electron followed the gradient poorly.", "At La, Mg1, Mg2 and Mg3, a coarser mesh of k-points may change the gradient by up to a quarter, or by 0.04 × 10²¹ V/m² where it is small."]}, "run_times": {"this_property": ["r²SCAN+rVV10 single point with electric field gradients, 2 runs (10 atoms): 13 s (960 k-points) and 22 s (1,800 k-points) on 16 vCPUs (AMD EPYC).", "r²SCAN+rVV10 single point (10 atoms, 432 k-points): 12 s on 16 vCPUs (AMD EPYC).", "Together these used 13 vCPU-minutes."]}}